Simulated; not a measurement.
{"step": "Hf(CH3)2Cp2* → Hf(CH2)(CH3)Cp2* + H*", "abbreviations": {"Cp": "cyclopentadienyl, C5H5"}, "face": "HfSi(210)", "about": "Part of a network of reactions for the thermal atomic layer deposition of HfSi on itself. The slab was cut from the crystal at rev-vdW-DF2's lattice (a = 6.878, b = 3.778, c = 5.234 Å), and is 6.0 Å thick, with its lowest 42% of atoms held and Si outermost. In rev-vdW-DF2 it had the lowest surface energy of 39 endings of 9 low-index faces that aren't polar, each in its smallest cell, at chemical potentials midway between those of the film's equilibria with its two neighbouring solids. In rev-vdW-DF2's tests of this slab with Cl, CO and an adatom, a finer k-mesh than the energies' moved an energy of adsorption by up to 0.004 eV (0.2%), a wider cell (where the site was the same) by 0.009 eV (0.5%), and more held layers by 0.07 eV (4.1%), where the percentages are of those energies' mean size.", "method": "Plane-wave PAW DFT in our DFT code. rev-vdW-DF2 made the structures and vibrations, from starts that learned potentials proposed, and r²SCAN+rVV10, optB88-vdW and RPBE are single points on those structures. optB88-vdW is close kin to rev-vdW-DF2, so their agreement shows little, and RPBE has no dispersion, so it binds large fragments too weakly. A star marks what is adsorbed. Each fragment is alone in its cell on a clean face, where a film that grows is crowded and rough. Energies are electronic, with no zero-point energy unless they say so. The slab is Hf48Si48, with its lowest 40 atoms held, in a cell of 2.14 nm² by 25 Å, with a dipole correction. Its k-mesh is 2×2 shifted for structures and 2×2 shifted for energies, which are extrapolated from a Gaussian smearing of 0.2 eV. Each energy had a search for lower electronic states. rev-vdW-DF2's also tested for a magnet, and the other methods have spin only where it found one. Wavenumbers are with the slab held still, so by the reduced mass the stretch of a bond to one of its atoms is too low, by up to about half where that atom is much the lighter. Reactants and products are each at their lowest found, and apart, from runs that aren't among those timed here. For a metal complex that any cycle doses, a whole silane, H2, O2, O3 and N2O, that is only among the forms in which it lands from the gas. Free molecules and solids were relaxed in rev-vdW-DF2 too, in cells and meshes of their own, and each method has one cutoff for them and the slab. Atoms count as bonded within 1.22 times the sum of their covalent radii plus 0.1 Å, and hollows of different stacking aren't told apart.", "search": "The learned potential PET-MAD began 18 scans and 40 guesses with the bonds half made, and refined the lowest, which it also tried at 24 other places. Another learned potential climbed from 32 copies of the lowest tops. DFT tried 3 of the lowest paths, and a lower one may exist. Moves between sites and conformers are taken to be faster than the step. One calculator jumped between all these structures, which is the likely cause of any warning on its trajectory's energy.", "known_errors": ["Against 15 barriers of small molecules on Ru, Rh, Ir and NiAl, derived from measurements (three are those of functionals that match molecular beams, one of them RPBE), the mean absolute error was 0.41 eV (46% of the mean size) in rev-vdW-DF2, 0.50 (55%) in r²SCAN+rVV10, 0.35 (39%) in optB88-vdW and 0.16 (18%) in RPBE. On average rev-vdW-DF2 put the 7 from the gas 0.56 eV (77%) too low, the 5 splittings on the surface 0.29 eV (31%) too low and the 3 recombinations 0.28 eV (22%) too high. In rev-vdW-DF2, 29 differences between them of over 0.2 eV (0.87 on average) were 58% off, and 86% had the right sign. So rev-vdW-DF2 missed our pass mark (0.2 eV and 25%, with differences under 50% off and 85% right in sign). RPBE met it. Trends between faces are barely tested. No measured case had a halogen, a precursor or a large ligand, or was on Mo or a silicide.", "In all 26 whole reactions that were checked against tabulated enthalpies (of metal halides, carbonyls and RuO₄), all four methods put the way from the gaseous precursor to the film too far uphill, by a mean 1.6 to 1.9 eV a molecule (47% to 57% of the mean size). Their spread doesn't show this error, and how it's shared among the steps is unknown.", "A random 162 steps were searched again on PET-MAD alone, about three times as hard and from another seed. In rev-vdW-DF2 its top was over 0.1 eV lower (about 14% of a typical barrier) in 24, and that much higher in 11. Only 10 of the lower ones were converged saddles that lead to the products, and those were at most 0.5 eV lower.", "As a test of the program alone, VASP made r²SCAN+rVV10 single points on the same structures for 1099 steps of smaller fragments without spin. Its barriers differed from our DFT code's by a mean 0.004 eV (0.6% of their mean size), and by at most 0.03."], "outcome": "The top is a saddle that was converged on DFT's forces, with a negative curvature along its mode. DFT relaxations from its two sides gave the structures before and after it. Those could stop at 0.05 eV/Å, so either may be a shelf and no true minimum.", "top_above_the_reactants_eV": {"rev-vdW-DF2": 0.97, "r²SCAN+rVV10": 1.05, "optB88-vdW": 1.01, "RPBE": 1.21, "range": "0.24 eV, 23% of their mean size (0.08 eV without RPBE)"}, "top_above_the_free_molecule_eV": {"rev-vdW-DF2": -0.31, "r²SCAN+rVV10": -0.35, "optB88-vdW": -0.36, "RPBE": 1.25, "range": "1.61 eV, 284% of their mean size (0.05 eV without RPBE)", "signs": "differ, but only by RPBE's"}, "reaction_energy_eV": {"rev-vdW-DF2": -0.41, "r²SCAN+rVV10": -0.4, "optB88-vdW": -0.26, "RPBE": 0.45, "range": "0.86 eV, 226% of their mean size (0.15 eV without RPBE)", "signs": "differ, but only by RPBE's"}, "rates": {"about": "By transition-state theory, at kT/h over the highest in free energy of the top and the two sides, with no tunnelling, diffusion or count of equivalent paths. Where two fragments meet, a constant is per site, and is to be multiplied by both coverages. The adsorbate's atoms vibrate harmonically on a rigid slab, with imaginary modes and those under 50 cm⁻¹ raised to that, which understates the entropy of what is loosely bound.", "°C": [200, 300, 400], "forward": {"rev-vdW-DF2_zero_point_change_to_the_top_eV": -0.17, "rev-vdW-DF2_prefactor_over_the_top_at_300_°C_per_s": "3.0e+12", "log10_rate_constant_per_s": {"rev-vdW-DF2": [4.0, 5.5, 6.6], "r²SCAN+rVV10": [3.1, 4.8, 6.0], "optB88-vdW": [3.6, 5.2, 6.3], "RPBE": [1.4, 3.4, 4.8], "range": [2.6, 2.1, 1.8], "range_without_RPBE": [0.9, 0.7, 0.6]}}, "backward": {"rev-vdW-DF2_zero_point_change_to_the_top_eV": -0.06, "rev-vdW-DF2_prefactor_over_the_top_at_300_°C_per_s": "1.3e+14", "log10_rate_constant_per_s": {"rev-vdW-DF2": [0.1, 2.6, 4.4], "r²SCAN+rVV10": [-0.8, 1.9, 3.8], "optB88-vdW": [1.1, 3.5, 5.2], "RPBE": [6.6, 8.0, 9.0], "range": [7.4, 6.1, 5.2], "range_without_RPBE": [1.9, 1.6, 1.4]}}, "from_the_gas": {"about": "Of an ideal gas that is trapped at every collision, and then either leaves or takes this step, on 15 sites a nm².", "collisions_per_site_and_s_at_10_Pa": [4400.0, 4000.0, 3700.0], "log10_chance_per_collision": {"rev-vdW-DF2": [-1.1, -1.8, -2.2], "r²SCAN+rVV10": [-0.7, -1.4, -1.9], "optB88-vdW": [-0.7, -1.4, -1.9], "RPBE": [-17.7, -15.5, -13.9], "range": [17.0, 14.1, 12.0], "range_without_RPBE": [0.4, 0.4, 0.3]}}}, "in_rev-vdW-DF2": {"apart": {"Hf(CH3)2Cp2*": "C to 1 Hf (×2)", "Hf(CH2)(CH3)Cp2*": "Hf to 1 Hf and 1 Si; C to 2 Hf and 1 Si; H to 1 Hf (×4); C to 1 Hf", "H*": "H to 2 Hf"}, "along_the_path": {"before": {"eV_against_the_top_on_the_structures_mesh": -0.97, "parting_C6–H7_Å": 1.12, "bonded": "C to 1 Hf (×2)"}, "top": {"eV_against_the_top_on_the_structures_mesh": 0.0, "parting_C6–H7_Å": 1.7, "bonded": "C to 1 Hf (×2); H to 1 Hf; H to 2 Hf"}, "after": {"eV_against_the_top_on_the_structures_mesh": -0.45, "parting_C6–H7_Å": 2.52, "bonded": "C to 1 Hf (×2); H to 2 Hf"}}, "at_the_top": {"bonds_to_the_slab_Å": {"C2–Hf(s)": [2.68], "H3–Hf(s)": [2.33], "C6–Hf(s)": [2.38], "H7–Hf(s)": [1.96, 2.28]}, "own_bonds_Å": {"Hf1–C2": 2.31, "Hf1–C6": 2.24, "Hf1–C10": 2.53, "Hf1–C12": 2.54, "C10–C12": 1.42, "Hf1–C14": 2.52, "C12–C14": 1.42, "Hf1–C16": 2.48, "C14–C16": 1.42, "Hf1–C18": 2.5, "C10–C18": 1.41, "C16–C18": 1.43, "Hf1–C20": 2.49, "Hf1–C22": 2.49, "C20–C22": 1.42, "Hf1–C24": 2.53, "C22–C24": 1.42, "Hf1–C26": 2.53, "C24–C26": 1.42, "Hf1–C28": 2.51, "C20–C28": 1.42, "C26–C28": 1.42}, "bader_charge_e": -0.6, "bader_charges_e": {"Hf1": 2.06, "C2": -0.55, "C6": -0.77, "C10": -0.14, "C12": -0.15, "C14": -0.13, "C16": -0.17, "C18": -0.15, "C20": -0.15, "C22": -0.17, "C24": -0.13, "C26": -0.15, "C28": -0.14}, "work_function_eV": {"clean": 4.4, "with_it": 3.73}, "d_band_centre_of_the_bonded_atoms_when_clean_eV": 1.4, "largest_move_of_a_slab_atom_Å": 0.25, "wavenumbers_cm-1": "1055i 31 38 47 53 60 68 77 106 138 170 201 233 241 250 255 276 284 290 302 303 373 434 518 572 601 603 604 607 617 761 777 789 794 799 802 805 819 828 834 835 836 839 884 887 896 911 920 1004 1006 1011 1012 1052 1054 1057 1057 1125 1126 1243 1248 1250 1332 1359 1360 1361 1364 1366 1425 1426 1431 1433 1442 2777 2815 2947 2954 3007 3089 3107 3120 3127 3133 3136 3138 3144 3151 3152", "structure_Å": "Hf1 0.00 0.00 3.61; C2 -1.40 1.17 2.20; H3 -0.62 1.59 1.54; H4 -2.05 0.42 1.73; H5 -1.99 1.97 2.68; C6 1.27 -1.05 2.09; H7 1.25 0.06 0.80; H8 1.01 -2.13 2.00; H9 2.35 -0.93 2.26; C10 -2.27 -0.75 4.43; H11 -3.12 -0.09 4.29; C12 -1.84 -1.75 3.51; H13 -2.29 -1.98 2.55; C14 -0.70 -2.38 4.06; H15 -0.14 -3.20 3.61; C16 -0.40 -1.76 5.30; H17 0.41 -2.03 5.98; C18 -1.39 -0.76 5.54; H19 -1.46 -0.12 6.41; C20 1.28 0.98 5.51; H21 1.25 0.48 6.47; C22 0.37 1.99 5.07; H23 -0.47 2.38 5.63; C24 0.78 2.40 3.77; H25 0.30 3.17 3.16; C26 1.92 1.64 3.40; H27 2.45 1.71 2.46; C28 2.23 0.76 4.48; H29 3.04 0.05 4.50; Hf(s) -2.03 1.96 -0.28; Hf(s) 1.64 -1.58 -0.20; Hf(s) 1.25 1.63 -0.86"}}, "notes": ["Hf(CH3)2Cp2* is taken as it lands from the gas, with no full bond from its Hf to the slab. A form with one may be much lower, and may be the one in which it lands on another face.", "Whatever has over nine atoms other than H is in a wider cell than the rest. Each energy is taken against its own cell's clean slab."], "run_times": ["a search for a fragment's poses with the learned potential PET-MAD (125 atoms): 888 s on 16 vCPUs (AMD EPYC).", "a search for a step's saddles with the learned potential PET-MAD (125 atoms): 1,487 s on 16 vCPUs (AMD EPYC).", "rev-vdW-DF2 search for a saddle and its ends in our DFT code, with the learned potential PET-MAD choosing the steps (125 atoms): 2,971 s on 16 vCPUs (Intel Xeon).", "rev-vdW-DF2 relaxation of a slab in our DFT code (96 atoms): 89 s on 16 vCPUs (AMD EPYC).", "rev-vdW-DF2 single point on a slab in our DFT code, with a search for lower electronic states, 3 runs (96 to 125 atoms): 130 to 443 s each on 16 vCPUs (AMD EPYC, Intel Xeon).", "r²SCAN+rVV10 single point on a slab in our DFT code, with a search for lower electronic states, 2 runs (96 to 125 atoms): 327 to 356 s each on 16 vCPUs (AMD EPYC, Intel Xeon).", "optB88-vdW single point on a slab in our DFT code, with a search for lower electronic states, 2 runs (96 to 125 atoms): 102 to 138 s each on 16 vCPUs (AMD EPYC, Intel Xeon).", "RPBE single point on a slab in our DFT code, with a search for lower electronic states, 2 runs (96 to 125 atoms): 66 to 95 s each on 16 vCPUs (AMD EPYC).", "searches for saddles and their ends with a learned potential, and not DFT (125 atoms): 27 s on one shared H100.", "rev-vdW-DF2 force constants of an adsorbate by finite differences in our DFT code, 5 runs (125 atoms): 1,461 to 3,864 s each on 16 vCPUs (AMD EPYC, Intel Xeon)."]}